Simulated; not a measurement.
{"formula": "Ca4Pd2PtAg", "space_group": "R-3m", "property": "plasma frequency and Fermi velocity", "method": {"name": "r²SCAN", "program": "The DFT code and BoltzTraP2 26.3.1", "known_error": "In our tests on 28 metals, its plasma frequencies missed the measured ones by 13% in the median and were mostly too high, most of all in the magnets Fe and FeSn, at 1.7 and 2.6 times the measured."}, "notes": ["BoltzTraP2 interpolated the bands from 290 irreducible k-points. The sums over the Fermi surface are at 300 K, without spin–orbit coupling. The plasma frequency is Drude's, unscreened. All electrons are taken to have one mean free path λ, which isn't calculated. Correlations that make electrons heavier are left out."], "values": {"plasma_frequency_eV": 4.54, "rms_fermi_velocity_1e5_m_per_s": 8.75, "resistivity_times_mean_free_path_1e-16_ohm_m2": 21.7, "lowest_plasma_frequency_eV": 4.49, "highest_plasma_frequency_eV": 4.56, "resistivity_times_mean_free_path_along_best_axis_1e-16_ohm_m2": 21.6, "resistivity_times_mean_free_path_along_worst_axis_1e-16_ohm_m2": 22.0}, "structure": {"cell": {"a": 5.001, "c": 24.52}, "sites": [["Ca", "6c", 0, 0, 0.1206], ["Ca", "6c", 0, 0, 0.3707], ["Pd", "6c", 0, 0, 0.2464], ["Pt", "3a", 0, 0, 0], ["Ag", "3b", 0, 0, 0.5]], "relaxed_in": "r²SCAN", "starting_structure": "a calculated one from the Alexandria database"}, "ground_state": {"method": "r²SCAN", "program": "dft", "energy_above_hull_meV_per_atom": 30, "magnetic_order": "none"}, "notes_on_the_results": {"notes": ["The plasma frequency is 4.56 eV in the ab plane and 4.49 along c, with a root mean square of 4.54. On their own k-mesh, these sums have 0.23 states per eV and atom at the Fermi level.", "The resistivity times λ is 21.6 × 10⁻¹⁶ Ω m² in the ab plane and 22.0 along c, with a harmonic mean of 21.7."]}, "run_times": {"this_property": ["r²SCAN single point with band energies (8 atoms, 256 k-points, bands at 58 k-points): 21 s on 4 vCPUs (AMD EPYC).", "r²SCAN single point with band energies, 4 runs (8 atoms, 256 k-points): from 8 s (bands at 132 k-points) to 12 s (bands at 320 k-points) on 16 vCPUs (AMD EPYC), summing to 40 s.", "BoltzTraP2, band interpolation and Boltzmann transport, 3 runs (8 atoms, 4 bands): from 11 s (290 irreducible k-points) to 14 s (132 irreducible k-points) on 4 vCPUs (AMD EPYC), summing to 37 s.", "Together these used 15 vCPU-minutes."]}}